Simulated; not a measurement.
{"fragment": "CH3C(CH)NH2", "formula": "C3H6N", "face": "CoSi₂(111)", "about": "Part of a network of reactions for the thermal atomic layer deposition of CoSi2 on itself. The slab was cut from the crystal at rev-vdW-DF2's lattice (a = 5.349 Å), and is 10.7 Å thick, with its lowest 50% of atoms held and Si outermost. In rev-vdW-DF2 it had the lowest surface energy of 18 endings of 9 low-index faces that aren't polar, each in its smallest cell, at chemical potentials midway between those of the film's equilibria with its two neighbouring solids. In rev-vdW-DF2's tests of this slab with Cl, CO and an adatom, a finer k-mesh than the energies' moved an energy of adsorption by up to 0.02 eV (1.6%), a wider cell (where the site was the same) by 0.01 eV (1.2%), and more held layers by 0.09 eV (7.5%), where the percentages are of those energies' mean size.", "method": "Plane-wave PAW DFT. rev-vdW-DF2 made the structures and vibrations, from starts that learned potentials proposed, and r²SCAN+rVV10, optB88-vdW and RPBE are single points on those structures. optB88-vdW is close kin to rev-vdW-DF2, so their agreement shows little, and RPBE has no dispersion, so it binds large fragments too weakly. A star marks what is adsorbed. Each fragment is alone in its cell on a clean face, where a film that grows is crowded and rough. Energies are electronic, with no zero-point energy unless they say so. The slab is Co36Si72, with its lowest 54 atoms held, in a cell of 1.12 nm² by 27.5 Å, with a dipole correction. Its k-mesh is 2×2 shifted for structures and 3×3 shifted for energies, which are extrapolated from a Gaussian smearing of 0.2 eV. Each energy had a search for lower electronic states. rev-vdW-DF2's also tested for a magnet, and the other methods have spin only where it found one. Free molecules and solids were relaxed in rev-vdW-DF2 too, in cells and meshes of their own, and each method has one cutoff for them and the slab. Atoms count as bonded within 1.22 times the sum of their covalent radii plus 0.1 Å, and hollows of different stacking aren't told apart. Wavenumbers are with the slab held still, so by the reduced mass the stretch of a bond to one of its atoms is too low, by up to about half where that atom is much the lighter.", "search": "The learned potential PET-MAD relaxed 112 starts, which were made by docking it at random sites. It then tried 64 changes to the lowest. Another learned potential relaxed 144 more starts. DFT relaxed 4 of the proposed structures.", "known_errors": ["Against 9 binding energies of H, O and small molecules on Ru, Rh and Ir, derived from measurements, the mean absolute error was 0.33 eV (29% of the mean size) in rev-vdW-DF2, 0.49 (43%) in r²SCAN+rVV10, 0.33 (29%) in optB88-vdW and 0.29 (25%) in RPBE. In rev-vdW-DF2, all of them were too strong. RPBE's error is mostly that of NH₃ and two alkanes, which it binds too weakly or not at all. In rev-vdW-DF2, 7 differences between them of over 0.2 eV (0.61 on average) were 25% off, and 100% had the right sign. So rev-vdW-DF2 missed our pass mark (0.2 eV and 25%, with differences under 50% off and 85% right in sign). Trends between faces are barely tested. No measured case had a halogen, a precursor or a large ligand, or was on Mo or a compound.", "A random 75 early fragments were searched again, about three times as hard and from another seed. In rev-vdW-DF2 that found a state over 0.1 eV lower (3% of a mean formation energy) in 6 of them, by at most 0.8 eV. The larger ones among them had had about 50 to 65 starts on PET-MAD, where later ones have 112."], "formation_energy_eV": {"reaction": "3 CH4(g) + NH3(g) → CH3C(CH)NH2* + 4.5 H2(g)", "rev-vdW-DF2": 2.34, "r²SCAN+rVV10": 2.51, "optB88-vdW": 2.35, "RPBE": 3.59, "range": "1.25 eV, 46% of their mean size (0.17 eV without RPBE)", "signs": "agree"}, "in_rev-vdW-DF2": {"bonded": "C to 1 Co and 1 Si", "bonds_to_the_slab_Å": {"C1–Si(s)": [1.86], "C1–Co(s)": [2.17]}, "own_bonds_Å": {"C1–C3": 1.41, "C3–C4": 1.5, "C3–N8": 1.33}, "bader_charge_e": -0.48, "bader_charges_e": {"C1": -0.81, "C3": 0.52, "C4": 0.02, "N8": -1.15}, "work_function_eV": {"clean": 5.15, "with_it": 4.06}, "d_band_centre_of_the_bonded_atoms_when_clean_eV": -1.26, "largest_move_of_a_slab_atom_Å": 0.19, "wavenumbers_cm-1": "48 63 70 123 180 266 311 466 485 543 651 661 825 884 987 1008 1071 1169 1351 1393 1409 1432 1473 1590 2940 2987 2995 3041 3277 3513", "poses_and_their_eV_above_it_on_the_structures_mesh": [["C to 1 Co and 1 Si", 0.0], ["C to 1 Co and 1 Si; C to 1 Co; N to 1 Si", 0.17], ["C to 1 Co; N to 1 Si", 0.36]], "structure_Å": "C1 0.00 0.00 1.39; H2 -0.38 0.99 1.66; C3 0.91 -0.52 2.33; C4 1.68 0.38 3.26; H5 2.74 0.08 3.31; H6 1.63 1.42 2.91; H7 1.26 0.32 4.27; N8 1.09 -1.83 2.51; H9 0.59 -2.49 1.90; H10 1.90 -2.19 3.00; Co(s) 1.04 0.27 -0.49; Si(s) -0.98 -0.88 0.08"}, "run_times": ["a search for a fragment's poses with the learned potential PET-MAD (118 atoms): 1,025 s on 16 vCPUs (AMD EPYC).", "relaxations with a learned potential, and not DFT (118 atoms): 26 s on one shared H100.", "rev-vdW-DF2 relaxation of a slab, 5 runs (108 to 118 atoms): 32 to 409 s each on 16 vCPUs (AMD EPYC).", "rev-vdW-DF2 single point on a slab, with a search for lower electronic states, 3 runs (108 to 118 atoms): 19 to 245 s each on 16 vCPUs (AMD EPYC).", "r²SCAN+rVV10 single point on a slab, with a search for lower electronic states, 2 runs (108 to 118 atoms): 115 to 149 s each on 16 vCPUs (AMD EPYC).", "optB88-vdW single point on a slab, with a search for lower electronic states, 2 runs (108 to 118 atoms): 45 to 47 s each on 16 vCPUs (AMD EPYC).", "RPBE single point on a slab, with a search for lower electronic states, 2 runs (108 to 118 atoms): 34 to 37 s each on 16 vCPUs (AMD EPYC).", "rev-vdW-DF2 force constants of an adsorbate by finite differences in the DFT code, 2 runs (118 atoms): 428 to 913 s each on 16 vCPUs (AMD EPYC, Intel Xeon)."]}